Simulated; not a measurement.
{"material": "amorphous C₈₅H₁₅ at 3.318 g/cm³", "family": "covalent amorphous films", "design": {"base": "C", "second": "H", "second_percent": 15, "third": null, "third_percent": 0, "fourth": null, "fourth_percent": 0, "packing": 105}, "nominal_atomic_percent": {"C": 85.0, "H": 15.0}, "method": "One cell of this glass, which learned potentials quenched from the melt and DFT then relaxed. One cell's values scatter about the glass's. Springs hindered gas molecules from forming while it was hot, and where there is Si they also hinder any O from bonding to C or H. The density is an input. So fast a quench leaves far more dangling bonds than a real film has, and the composition may really crystallise or unmix. VASP then calculated the cells in r²SCAN+rVV10 at one k-point, without spin. A cell counts as relaxed if no force is over 0.15 eV/Å. A learned potential proposes how the ions follow a strain or a field, and directions in which it slides are pinned. That can leave one cell's modulus a fifth too high. The moduli are Voigt's averages, an upper bound. Neighbours are counted within 0.4 Å of the sum of their covalent radii but not across four-membered rings, and their means are over the atoms other than hydrogen. The mean bond length averages each kind of bond's median, and leaves out bonds to hydrogen. The formation energy is from the elements' crystals and molecules, whose runs had their own cutoff and k-meshes, with no correction. The electrons' responses are plain r²SCAN's. The spectrum is of independent electrons on a finer mesh, with the empty bands raised by HSE06's shift. The index is at 633 nm, from ε∞ in a finite field, with that spectrum's dispersion. A defect's absorption can pull a cell's index below √ε∞.", "check_against_measurements": {"summary": "Against measurements on deposited films, at their measured densities, this method's mean error, and its root-mean-square error in a change, were: Young's modulus 15% high and 31% (9 cases, and 4 with no value); index 31% high and 76% (10 cases, and 7 with no value); dielectric constant κ 4% low and 23% (13 cases, and 1 with no value). Over amorphous materials of all sorts, they were 1% high and 2% for 50 bond lengths, and 1% high and 13% for 53 coordination numbers. The index did no better than predicting no change. No formation energy or thermal conductivity was compared.", "properties": {"Young's modulus": {"bar": "missed, with an error in a change of 31%, against a bar of 22% and 143% for predicting no change", "least_change_taken_as_resolved": "37%"}, "dielectric constant κ": {"bar": "missed, with an error in a change of 23%, against a bar of 15% and 40% for predicting no change", "least_change_taken_as_resolved": "27%"}, "mean bond length": {"bar": "missed, with an error in a change of 2.7% among films, against a bar of 2% and 22% for predicting no change", "least_change_taken_as_resolved": "4%"}, "mean coordination number": {"bar": "missed, with an error in a change of 13% (15% among films), against a bar of 10% and 69% for predicting no change", "least_change_taken_as_resolved": "17%"}}, "failed": {"refractive index": "an error in a change of 76%, against a bar of 3.5% and 18% for predicting no change"}}, "atoms_in_the_cell": {"C": 93, "H": 16}, "density_g_per_cm3": 3.318, "youngs_modulus_gpa": 859.973, "mean_coordination": 3.849, "mean_bond_length_angstrom": 1.505, "formation_energy_ev_per_atom": 0.563, "pressure_gpa": 39.694, "bulk_modulus_gpa": 496.716, "shear_modulus_gpa": 354.936, "hse06_gap_between_levels_at_gamma_ev": 0.514, "failures": ["It gave no response to a field. Its gap in r²SCAN is under 0.25 eV, which is too narrow for a finite field."], "structure_from_the_learned_potential": {"cubic_cell_side_angstrom": 8.277, "positions_angstrom": {"C": [[2.772, 4.946, 3.909], [6.385, 5.876, 0.376], [7.31, 1.829, 3.245], [6.279, 1.801, 6.252], [8.136, 3.518, 8.122], [5.045, 5.33, 0.285], [2.834, 0.135, 5.391], [0.161, 7.14, 2.828], [2.216, 4.051, 4.981], [4.775, 1.802, 0.001], [6.453, 7.959, 1.83], [6.06, 1.336, 7.748], [4.152, 7.535, 1.371], [4.734, 1.706, 1.566], [0.958, 2.018, 6.142], [8.152, 1.093, 4.195], [2.239, 6.435, 3.994], [3.163, 0.429, 3.966], [2.2, 6.184, 6.437], [4.277, 5.562, 7.334], [7.036, 6.259, 4.999], [0.666, 4.791, 0.171], [0.806, 5.766, 6.184], [0.8, 2.148, 4.677], [4.429, 7.86, 8.235], [2.874, 3.751, 6.218], [7.248, 0.697, 5.82], [1.987, 6.866, 1.103], [6.951, 5.031, 1.536], [6.271, 3.815, 4.7], [4.876, 7.893, 5.95], [3.819, 0.792, 7.76], [4.324, 3.259, 6.136], [0.958, 1.14, 2.108], [2.33, 0.942, 1.512], [0.105, 3.134, 5.567], [4.848, 1.705, 4.172], [8.169, 7.209, 0.134], [0.788, 0.17, 3.187], [0.127, 5.868, 7.524], [2.224, 2.386, 8.014], [2.305, 7.799, 3.244], [5.048, 0.243, 2.086], [2.75, 5.645, 1.261], [6.401, 7.254, 4.131], [4.788, 1.875, 5.654], [4.956, 4.359, 5.213], [7.601, 2.781, 0.986], [2.903, 5.059, 7.139], [2.763, 3.211, 1.875], [4.242, 5.943, 1.519], [2.716, 7.849, 1.835], [2.072, 2.81, 4.082], [6.428, 3.555, 1.263], [5.922, 8.107, 7.848], [6.959, 7.026, 2.844], [6.428, 5.577, 2.792], [2.492, 1.058, 0.062], [7.03, 5.493, 7.344], [3.977, 0.699, 6.22], [6.908, 4.017, 7.3], [4.965, 7.032, 3.942], [5.703, 3.908, 8.253], [2.084, 2.652, 6.738], [4.994, 5.642, 6.051], [4.347, 6.756, 5.282], [4.899, 5.744, 2.961], [3.31, 1.927, 2.15], [0.791, 4.423, 5.292], [0.27, 0.246, 7.88], [4.604, 0.197, 3.56], [5.491, 2.915, 2.183], [0.685, 4.327, 2.7], [2.207, 4.751, 0.17], [2.46, 3.417, 0.602], [2.063, 3.852, 2.945], [6.94, 3.198, 5.951], [0.742, 6.303, 3.944], [0.201, 5.182, 1.52], [0.568, 6.681, 1.461], [6.19, 7.726, 6.45], [6.025, 2.557, 3.565], [7.03, 5.006, 4.096], [6.357, 6.225, 6.266], [4.216, 4.699, 3.878], [2.865, 6.875, 5.315], [3.274, 1.868, 3.66], [0.12, 0.897, 6.704], [0.236, 4.919, 3.955], [4.638, 3.14, 7.7], [0.166, 6.677, 5.225], [6.695, 7.315, 0.505], [8.095, 1.981, 2.034]], "H": [[0.528, 0.847, 0.454], [0.437, 2.898, 7.533], [1.842, 0.357, 7.826], [4.237, 3.742, 3.437], [2.037, 7.149, 0.084], [2.121, 6.992, 7.135], [1.854, 0.468, 5.614], [0.134, 3.43, 2.645], [0.332, 7.68, 5.51], [6.897, 1.743, 0.12], [4.681, 3.622, 2.181], [4.114, 6.889, 7.59], [6.546, 8.249, 4.422], [7.108, 0.514, 1.826], [2.389, 5.281, 2.165], [3.8, 3.571, 8.183]]}}, "structure_relaxed_by_dft": {"cubic_cell_side_angstrom": 8.277, "positions_angstrom": {"C": [[2.772, 4.96, 3.903], [6.379, 5.866, 0.374], [7.284, 1.802, 3.237], [6.282, 1.794, 6.253], [8.147, 3.52, 8.114], [5.036, 5.341, 0.293], [2.84, 0.137, 5.39], [0.148, 7.134, 2.828], [2.22, 4.064, 4.978], [4.787, 1.794, 0.008], [6.437, 7.95, 1.827], [6.066, 1.316, 7.751], [4.139, 7.544, 1.386], [4.733, 1.704, 1.569], [0.978, 2.011, 6.145], [8.19, 1.088, 4.176], [2.235, 6.447, 4.0], [3.158, 0.433, 3.963], [2.202, 6.19, 6.448], [4.299, 5.488, 7.327], [7.041, 6.265, 5.002], [0.668, 4.792, 0.162], [0.806, 5.771, 6.192], [0.816, 2.153, 4.674], [4.391, 7.839, 8.229], [2.881, 3.76, 6.214], [7.256, 0.68, 5.829], [1.97, 6.881, 1.102], [6.947, 5.027, 1.538], [6.283, 3.82, 4.703], [4.88, 7.894, 5.955], [3.816, 0.797, 7.763], [4.336, 3.252, 6.127], [0.939, 1.129, 2.079], [2.324, 0.956, 1.505], [0.123, 3.131, 5.564], [4.847, 1.705, 4.176], [8.146, 7.2, 0.145], [0.787, 0.154, 3.182], [0.121, 5.869, 7.529], [2.25, 2.409, 8.009], [2.287, 7.808, 3.251], [5.04, 0.244, 2.096], [2.745, 5.663, 1.249], [6.403, 7.266, 4.138], [4.797, 1.867, 5.646], [4.97, 4.352, 5.21], [7.614, 2.806, 1.003], [2.908, 5.044, 7.138], [2.774, 3.229, 1.875], [4.235, 5.948, 1.525], [2.708, 7.858, 1.839], [2.092, 2.82, 4.09], [6.437, 3.571, 1.277], [5.896, 8.091, 7.835], [6.948, 7.021, 2.845], [6.431, 5.581, 2.794], [2.496, 1.073, 0.048], [7.026, 5.489, 7.346], [3.976, 0.7, 6.224], [6.921, 4.009, 7.299], [4.963, 7.03, 3.953], [5.711, 3.894, 8.248], [2.099, 2.659, 6.731], [5.006, 5.639, 6.06], [4.342, 6.748, 5.29], [4.896, 5.745, 2.973], [3.309, 1.93, 2.15], [0.795, 4.432, 5.293], [0.276, 0.233, 7.88], [4.594, 0.193, 3.567], [5.5, 2.91, 2.189], [0.688, 4.328, 2.707], [2.203, 4.762, 0.176], [2.458, 3.43, 0.617], [2.075, 3.884, 2.956], [6.951, 3.191, 5.956], [0.739, 6.307, 3.951], [0.2, 5.181, 1.519], [0.554, 6.673, 1.463], [6.198, 7.721, 6.445], [6.027, 2.546, 3.571], [7.033, 5.013, 4.099], [6.362, 6.226, 6.267], [4.222, 4.7, 3.887], [2.86, 6.88, 5.321], [3.285, 1.87, 3.667], [0.138, 0.884, 6.699], [0.233, 4.921, 3.961], [4.648, 3.128, 7.679], [0.168, 6.684, 5.232], [6.671, 7.301, 0.502], [8.066, 1.958, 2.006]], "H": [[0.562, 0.819, 0.461], [0.403, 2.834, 7.556], [1.856, 0.394, 7.777], [4.24, 3.745, 3.444], [2.014, 7.192, 0.097], [2.113, 6.986, 7.153], [1.856, 0.475, 5.61], [0.135, 3.434, 2.639], [0.339, 7.689, 5.52], [6.892, 1.659, 0.095], [4.695, 3.621, 2.168], [3.981, 6.991, 7.643], [6.546, 8.274, 4.392], [7.099, 0.503, 1.796], [2.387, 5.316, 2.161], [3.83, 3.569, 8.147]]}}, "run_times": ["melt and quenches on learned NEPs in LAMMPS, and an anneal on PET-MAD-S 1.6, 6 runs (109 to 116 atoms): 6,655 to 15,010 s each on 4 vCPUs (AMD EPYC).", "r²SCAN+rVV10 relaxation in VASP, 6 runs (109 to 116 atoms): 469 to 1,051 s each on 16 vCPUs (AMD EPYC, Intel Xeon).", "r²SCAN response to a field in VASP, with no result, 2 runs: 48 s each on 16 vCPUs (AMD EPYC).", "r²SCAN+rVV10 elastic constants in VASP, 6 runs (109 to 116 atoms): 673 to 1,082 s each on 16 vCPUs (AMD EPYC).", "HSE06 levels in VASP, 4 runs (109 to 116 atoms): 59 to 105 s each on 16 vCPUs (AMD EPYC).", "r²SCAN optical spectrum in VASP, 4 runs (109 to 116 atoms): 212 to 325 s each on 16 vCPUs (AMD EPYC).", "r²SCAN response to a field in VASP, 2 runs (109 to 116 atoms): 594 to 765 s each on 16 vCPUs (AMD EPYC).", "r²SCAN+rVV10 force constants in VASP (116 atoms): 533 s on 16 vCPUs (AMD EPYC).", "r²SCAN+rVV10 force constants in VASP, with no result: 224 s on 16 vCPUs (Intel Xeon)."]}